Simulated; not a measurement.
{"formula": "CdZnSi2As4", "space_group": "I-4", "property": "spin–orbit splittings at the band edges", "method": {"name": "r²SCAN with spin–orbit coupling", "program": "dft", "known_error": "In our tests on 11 semiconductors with no atom heavier than tellurium, r²SCAN's split-off energies were typically 5% under the measured ones (in Carrier and Wei, arXiv:cond-mat/0403409), while its gaps are usually too narrow, and its spin splittings have had only one test against measurement (Sakano et al., arXiv:1205.3005)."}, "notes": ["The bands, and so the gap, were made self-consistent with spin–orbit coupling, with no atom moved.", "Coordinates of k are in the reciprocal axes of the conventional cell.", "The remaining notes are on the crystal's structure and ground state.", "The gap in r²SCAN is typically 20 to 30% too narrow, by our tests."], "values": {"r²SCAN_gap_without_the_coupling_eV": 1.3, "r²SCAN_gap_with_the_coupling_eV": 1.24, "valence_top_at": "near k = (0.01, 0, 0)", "conduction_bottom_at": "Γ", "valence_split_off_energy_eV": 0.29, "valence_spin_splitting_meV": 6, "valence_spin_splitting_coefficient_α_eV_Å": 0.26, "conduction_spin_splitting_meV": 0, "conduction_spin_splitting_coefficient_α_eV_Å": "under 0.05"}, "structure": {"cell": {"a": 5.753, "c": 10.969}, "sites": [["Cd", "2a", 0, 0, 0], ["Zn", "2c", 0, 0.5, 0.25], ["Si", "2b", 0, 0, 0.5], ["Si", "2d", 0, 0.5, 0.75], ["As", "8g", 0.2232, 0.2391, 0.63]], "relaxed_in": "r²SCAN", "starting_structure": "a calculated one from the Open Quantum Materials Database"}, "ground_state": {"method": "r²SCAN", "program": "dft", "energy_above_hull_meV_per_atom": 12, "magnetic_order": "none"}, "notes_on_the_results": {"notes": ["Without the coupling, the valence edge at Γ has three levels within 117 meV. With it, the second pair of levels there lies 83 meV lower than the first, and the third 344 meV lower. That fits one threefold level which the crystal field has split, with a split-off energy of 289 meV, though the levels' orbitals weren't examined.", "Without the coupling, the conduction edge isn't a threefold level that lies clear of the other bands, so it gets no split-off energy.", "Spins at the valence edge: the band's two branches lie 6.0 meV apart. The edge lies 0.011 Å⁻¹ from Γ, where time reversal makes them meet, and 1.3 meV higher than the band there. Near Γ they part by 2αk, with a linear coefficient α of 0.26 eV Å across [0 0 1] and next to nothing along it. The spins turn the opposite way to k as k goes round the point, in Dresselhaus's pattern. Their component along any one axis makes up at most 50% of their squared length, with each direction of k weighted by its splitting squared.", "Spins at the conduction edge: the band's two branches lie within 1 meV of each other. Near Γ they have no splitting that is linear in k, or one with a coefficient under 0.05 eV Å."]}, "run_times": {"this_property": ["r²SCAN+SOC single point with band energies (8 atoms, 4×4×4 k-mesh, with a search for the band edges): 93 s on 16 vCPUs (Intel Xeon)."]}}